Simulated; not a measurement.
{"formula": "Zn2TeSe", "space_group": "P3m1", "property": "point defect", "of": {"defect": "N on Se's site"}, "method": {"name": "HSE06 supercell at one k-point, with the atoms held where r²SCAN+rVV10 left them after a search in PBEsol, and corrected for its size", "program": "VASP 6.6.1, with our DFT code for the band gap and the permittivities, and pydefect 0.10.1 for the correction"}, "notes": ["Charges from +1 to −1 were calculated, in a supercell of 48 atoms whose images lie 10.7 Å apart. There, at one mean-value k-point, away from Γ, VASP relaxed ten defect structures with PBEsol, and then, with r²SCAN+rVV10, the best at each charge that the defect held. A relaxation stops, often at its first step in the second functional, once it is predicted to gain under 4 meV more in the first or 8 meV in the second, and that gain is counted. One that runs out of steps may have up to 50 meV left. The size correction (after Kumagai and Oba) uses a static permittivity of 9.7 to 10.1 by axis.", "Only the nearest neighbours are listed, so longer bonds may be left out.", "A shallow level's depth isn't the hybrid's own, since the model takes its mass and permittivity from the study in r²SCAN.", "The remaining notes are on the crystal's structure and ground state.", "Without spin–orbit coupling, a narrow gap in r²SCAN+rVV10 of a compound of Sb, Te, Hg or Tl can be too wide as well as too narrow.", "With spin–orbit coupling a gap in r²SCAN+rVV10 is usually too narrow, so it needn't be nearer the real one than the gap without."], "caution": "Some of these results are doubtful; see the notes after them.", "structure": {"cell": {"a": 4.139, "c": 6.809}, "sites": [["Zn", "1a", 0, 0, 0], ["Zn", "1b", "1/3", "2/3", 0.4679], ["Te", "1a", 0, 0, 0.613], ["Se", "1b", "1/3", "2/3", 0.1092]], "relaxed_in": "r²SCAN+rVV10", "starting_structure": "a calculated one from the Alexandria database"}, "values": {"host_band_gap_eV": 1.5, "stable_charges": [0, -1], "transition_levels": [{"charges": "0/-1", "above_valence_band_eV": 0.08, "below_conduction_band_eV": 1.42, "kind": "shallow acceptor"}]}, "ground_state": {"method": "r²SCAN+rVV10", "program": "our DFT code", "energy_above_hull_meV_per_atom": 36, "magnetic_order": "none"}, "notes_on_the_results": {"notes": ["VASP then ran HSE06 on two of the defect's structures and on the perfect cell, with the atoms held. Those are the states that were stable in r²SCAN or might become so, and the hybrid hasn't tested any other charge. The valence-band top is the perfect cell's highest level, moved by r²SCAN's step from its k-point to the true top, and the gap of 1.5 eV is HSE06's by our DFT code. These values leave out spin–orbit coupling, which narrows the ground state's gap by 0.26 eV.", "As the Fermi level rises through the gap, the defect's charge goes from 0 to −1. (0/−1) is shallow: no deeper state of its hole was found, and a hydrogen-like model with a calculated band mass of 0.56 free-electron masses binds it by roughly 0.079 eV. No positive state was found to be stable in the gap.", "Counting from the valence-band top, the study from r²SCAN+rVV10's energies, in the same gap, has (0/−1) shallow, about 0.079 eV from the valence-band top by a hydrogen-like model.", "At a charge of −1, it has 4 Zn at 1.99 Å, where Se had 4 Zn at 2.44 to 2.50 Å.", "In HSE06 some of the charge is in a band at a charge of 0, so that state is left out.", "These further numbers aren't settled. A state at a charge of 0 isn't counted, since some of the charge is in a band. If it is counted, then by HSE06's own states, at 0 and −1, (0/−1) lies 0.04 eV above the valence-band top. The energy of so spread a hole depends on the cell. At its one k-point, the perfect crystal's highest filled level lies 0.29 eV below the valence-band top, and the hole gains up to 0.11 eV by exchange with itself.", "The remaining notes are on the crystal's structure and ground state.", "Another structure of this formula, one from Alexandria in space group I-42d, lies 22 meV per atom below the crystal."], "on_the_method": {"known_error": "Only two deep acceptors' levels were checked, which were 0.06 and 0.13 eV deeper than measured."}}, "run_times": {"this_property": ["Our DFT code, r²SCAN single point, 2 runs (4 atoms): 5 s (144 k-points) and 7 s (450 k-points) on 4 vCPUs (AMD EPYC).", "Our DFT code, r²SCAN single point with band energies, 2 runs (4 atoms, 144 k-points): 5 s (bands at 4 k-points) and 9 s (bands at 82 k-points) on 4 vCPUs (AMD EPYC).", "Our DFT code, HSE06 single point (4 atoms, 196 k-points): 19 s on 16 vCPUs (AMD EPYC).", "Our DFT code, r²SCAN single point with band energies (4 atoms, 240 k-points, bands at 4 k-points): 5 s on 4 vCPUs (AMD EPYC).", "Our DFT code, r²SCAN DFPT Γ-point phonons, permittivity and Born charges with their ground state (4 atoms, 288 k-points, 972-point k-mesh for the density and further k-points of its own for the field's response): 25 s on 16 vCPUs (AMD EPYC).", "pydefect, finite-size charge corrections, 10 runs: 2 s each on 4 vCPUs (AMD EPYC), summing to 20 s.", "Its runs, timed or not, include those on the perfect crystal, and the semilocal search for the defect's structures."]}}